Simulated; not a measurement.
{"formula": "NH4B11O16(OH)2", "space_group": "C2/c", "property": "relaxed structure and formation energy", "method": {"name": "r²SCAN+rVV10", "program": "dft", "known_error": "On layered crystals in our tests, it missed measured formation enthalpies by 0.08 eV per atom and volumes by 1.9% on average. Its competing phases and elements may have used any of our builds. Put on one zero, their energies agreed within 0.13 meV per atom in nine of ten, but about one magnetic run in fifty ended in another state."}, "notes": ["The hull is built from a list of measured and predicted phases of these elements, in the same method. Most of those were relaxed by a learned potential and then loosely by DFT, which in a few left the potential's cell as it was.", "A label such as H1 counts that element's sites, in the structure's order.", "Our list of phases has no other structure of this formula, so none was compared.", "The gap in r²SCAN+rVV10 is typically 20 to 30% too narrow, by our tests."], "values": {"formation_energy_eV_per_atom": -2.164, "energy_above_hull_meV_per_atom": 13, "cohesive_energy_eV_per_atom": 6.04, "band_gap_eV": 6.39, "gap_is_direct": true, "least_direct_gap_eV": 6.39, "density_g_per_cm3": 1.98, "volume_Å3_per_atom": 9.95, "magnetic_order": "none", "dimensions_of_bonding": 2, "is_polar": false, "nearest_neighbours_Å": {"H–O": 0.98, "N–H": 1.02, "B–O": 1.34}, "neighbours": {"N": "4 H (2 at 1.02 and 2 at 1.03 Å)", "H1": "1 N at 1.02 Å, facing 1 O at 2.14 Å (N–H···O 157°)", "H2": "1 N at 1.03 Å, facing 1 O at 1.82 Å (N–H···O 166°)", "H3": "1 O at 0.98 Å, facing 1 O at 2.12 Å (O–H···O 152°)", "B1": "4 O (2 at 1.46 and 2 at 1.49 Å)", "B2, B3, B4, B5 and B6": "3 O at 1.34 to 1.39 Å", "O1, O2, O3, O4, O5, O6, O7 and O8": "2 B at 1.34 to 1.49 Å (119 to 134° apart)", "O9": "1 H at 0.98 Å and 1 B at 1.35 Å"}, "lowest_mixture_of_other_formulas": [{"formula": "B2O3", "space_group": "Cmc2_1", "share_of_atoms": 0.417, "formation_energy_eV_per_atom": -2.582, "structure_is_from": "the Materials Project"}, {"formula": "NH4B3O5", "space_group": "C2/c", "share_of_atoms": 0.361, "formation_energy_eV_per_atom": -1.793, "structure_is_from": "the Materials Project"}, {"formula": "HBO2", "space_group": "P2_1/c", "share_of_atoms": 0.222, "formation_energy_eV_per_atom": -2.038, "structure_is_from": "the Materials Project"}], "energy_above_that_mixture_meV_per_atom": 13}, "measured": ["Measured at an unlisted temperature: a = 14.103 Å, b = 10.167 Å, c = 10.860 Å and β = 106.77° (Huang et al., New Journal of Chemistry, 2018; COD 7057510). The relaxed volume is 3.9% smaller. In the measured cell, the relaxed fractional coordinates put every atom but H within 0.27 Å of its measured place, and every H within 0.78 Å. A measured place of H is often rough, above all where it was found with X-rays, which hardly see H and put it too near the atom that it is bonded to.", "Measured: volume 10.35 Å³/atom (296 K, diffraction)."], "structure": {"cell": {"a": 14.177, "b": 9.952, "c": 10.686, "beta": 108.04}, "sites": [["N", "4e", 0, 0.2337, 0.25], ["H", "8f", 0.0586, 0.1742, 0.2994], ["H", "8f", 0.02, 0.2921, 0.1831], ["H", "8f", 0.194, 0.2715, 0.8163], ["B", "4e", 0, 0.862, 0.25], ["B", "8f", 0.0249, 0.2589, 0.9557], ["B", "8f", 0.0967, 0.0864, 0.6032], ["B", "8f", 0.1438, 0.4376, 0.0719], ["B", "8f", 0.2202, 0.022, 0.4891], ["B", "8f", 0.2283, 0.3673, 0.678], ["O", "8f", 0.056, 0.1947, 0.5246], ["O", "8f", 0.06, 0.2267, 0.857], ["O", "8f", 0.0634, 0.3558, 0.0505], ["O", "8f", 0.0669, 0.0519, 0.7065], ["O", "8f", 0.1555, 0.4632, 0.6645], ["O", "8f", 0.1648, 0.0071, 0.5711], ["O", "8f", 0.2072, 0.4268, 0.9987], ["O", "8f", 0.21, 0.1263, 0.4006], ["O", "8f", 0.238, 0.263, 0.7623]], "relaxed_in": "r²SCAN+rVV10", "before_relaxation": {"source": "a measured one from the Crystallography Open Database", "space_group": "C2/c", "cell": {"a": 14.103, "b": 10.167, "c": 10.86, "beta": 106.77}, "sites": [["N", "4e", 0, 0.2074, 0.25], ["H", "8f", 0.0093, 0.1421, 0.3016], ["H", "8f", 0.0238, 0.266, 0.1968], ["H", "8f", 0.1957, 0.2862, 0.7994], ["B", "4e", 0, 0.8512, 0.25], ["B", "8f", 0.0266, 0.2591, 0.9563], ["B", "8f", 0.0946, 0.0913, 0.6025], ["B", "8f", 0.1432, 0.4336, 0.0681], ["B", "8f", 0.2209, 0.0224, 0.4924], ["B", "8f", 0.2252, 0.376, 0.6731], ["O", "8f", 0.0521, 0.192, 0.521], ["O", "8f", 0.0578, 0.2338, 0.8544], ["O", "8f", 0.0663, 0.3496, 0.0504], ["O", "8f", 0.0676, 0.0635, 0.7071], ["O", "8f", 0.1534, 0.4706, 0.6587], ["O", "8f", 0.1638, 0.0121, 0.5727], ["O", "8f", 0.2073, 0.4278, 0.9946], ["O", "8f", 0.2119, 0.1213, 0.4039], ["O", "8f", 0.2347, 0.2761, 0.7569]]}}, "notes_on_the_results": {"notes": ["DFT reaches this structure both by itself and after a learned potential has taken the relaxation's first steps. No distortion of lower symmetry was looked for, except any that an order of spins or orbitals brings, so the crystal may be unstable against one.", "Through its 4 O, B1 shares corners with 4 B (B–O–B 119 to 121°). Through their 3 O, B2 to B5 each share corners with 3 B (B–O–B 119 to 134°). Through its 3 O, B6 shares corners with 2 B (B–O–B 120°). That count leaves out N.", "The strongest bonds, judged by their lengths, form layers and separate NH₄ groups, and the shortest contact between those is H–O at 1.82 Å. Between atoms other than H it is B–O at 2.81 Å.", "The formation energy is relative to N₂ molecules, H₂ molecules, α-rhombohedral B and O₂ molecules.", "The relaxed crystal is itself among the listed phases, and the Materials Project or the COD lists a sample in its space group.", "No moments survive from a start with parallel spins.", "The band gap is direct, at Γ."]}, "run_times": {"relaxation_and_ground_state": ["The learned potential PET-MAD, first guess at the structure, which DFT may not use (72 atoms): 38 s on 4 vCPUs (AMD EPYC).", "r²SCAN+rVV10 single point, 2 runs (72 atoms, 18 k-points, spin-polarised): 17 to 21 s each on 16 vCPUs (AMD EPYC).", "r²SCAN+rVV10 relaxation, 4 runs (72 atoms): from 13 s (12 k-points, 4 steps) to 46 s (18 k-points, 11 steps) on 16 vCPUs (AMD EPYC), summing to 1.9 min.", "r²SCAN+rVV10 single point with band energies, 2 runs (72 atoms, 18 k-points): 13 s (bands at 5 k-points) and 25 s (bands at 44 k-points) on 16 vCPUs (AMD EPYC).", "Together these used 52 vCPU-minutes."]}}